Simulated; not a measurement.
{"formula": "LuMoO4", "space_group": "C2/c", "property": "infrared spectrum", "method": {"name": "PBEsol+U (U = 4.38 eV on Mo), from the harmonic vibrations at Γ and the Born charges", "program": "dft", "known_error": "In our tests of r²SCAN on 200 measured infrared and Raman lines of 41 crystals, half of the frequencies were within 1.6% and nine in ten within 7%, soft ones worst, but no intensity was compared with a measurement; none of those tests was in PBEsol+U."}, "notes": ["By symmetry, the optical modes are 8Ag + 10Bg, seen in Raman spectra alone; and 7Au + 8Bu, seen in infrared spectra alone.", "The magnetic order has less symmetry than the atoms, and the modes are averaged over its domains, so any splitting that it causes is left out.", "The lines are at their harmonic, transverse frequencies. Stability away from Γ wasn't calculated. Only some are described one by one, mostly the strongest. Intensities are areas, averaged over directions and for a mole of the formula as it's written. A relative one has the largest as 100, and is null where symmetry forbids the line. Brackets give the direction of the field that is absorbed. Only the main shares of the kinetic energy are given. A line with no motion named may still stretch bonds.", "The remaining notes are on the crystal's structure and ground state.", "The gap in r²SCAN+U may be too narrow, but a U on Mo or W can also open a gap in a crystal that is really a metal.", "r²SCAN+U can choose the wrong magnetic order, or give one to a crystal that really has none.", "A U can give moments to a compound with one d electron that really has none, as it does the metal SrVO₃, and VO₂, whose ions really pair."], "caution": "Some of these results are doubtful; see the notes after them.", "structure": {"cell": {"a": 6.891, "b": 10.844, "c": 5.028, "beta": 131.41}, "sites": [["Lu", "4e", 0, 0.1317, 0.25], ["Mo", "4e", 0, 0.6018, 0.25], ["O", "8f", 0.1509, 0.2923, 0.6429], ["O", "8f", 0.2458, 0.4664, 0.2128]], "relaxed_in": "r²SCAN+U (U = 2.7 eV on Mo)", "starting_structure": "a calculated one from the Alexandria database"}, "values": {"infrared_active_lines": 15, "strongest_line_cm-1": 653, "its_intensity_km_per_mol": 1476, "total_intensity_km_per_mol": 6787, "highest_polar_longitudinal_frequency_cm-1": 818, "lines": [{"frequency_cm-1": 108, "symmetry": "Bg", "relative_intensity": null, "raman_active": true, "kinetic_energy": "Lu 92%"}, {"frequency_cm-1": 159, "symmetry": "Bu (⊥ b)", "relative_intensity": 24, "raman_active": false, "kinetic_energy": "O 58%, Lu 29%"}, {"frequency_cm-1": 243, "symmetry": "Bu (⊥ b)", "relative_intensity": 26, "raman_active": false, "kinetic_energy": "O 61%, Mo 35%"}, {"frequency_cm-1": 250, "symmetry": "Au (∥ b)", "relative_intensity": 39, "raman_active": false, "kinetic_energy": "O 88%"}, {"frequency_cm-1": 334, "symmetry": "Bu (⊥ b)", "relative_intensity": 34, "raman_active": false, "kinetic_energy": "O 94%"}, {"frequency_cm-1": 442, "symmetry": "Au (∥ b)", "relative_intensity": 37, "raman_active": false, "kinetic_energy": "O 90%"}, {"frequency_cm-1": 533, "symmetry": "Bu (⊥ b)", "relative_intensity": 100, "raman_active": false, "kinetic_energy": "O 79%, Mo 21%", "motion": "stretches Mo–O"}, {"frequency_cm-1": 616, "symmetry": "Au (∥ b)", "relative_intensity": 42, "raman_active": false, "kinetic_energy": "O 96%", "motion": "stretches Mo–O"}, {"frequency_cm-1": 653, "symmetry": "Bu (⊥ b)", "relative_intensity": 100, "raman_active": false, "kinetic_energy": "O 85%", "motion": "stretches Mo–O"}, {"frequency_cm-1": 795, "symmetry": "Ag", "relative_intensity": null, "raman_active": true, "kinetic_energy": "O 96%", "motion": "stretches Mo–O"}], "all_absorbing_lines_cm-1": [154, 159, 177, 195, 243, 250, 291, 334, 395, 442, 509, 533, 616, 653, 760], "their_relative_intensities": [2, 24, 14, 8, 26, 39, 7, 34, 14, 37, 5, 100, 42, 100, 8]}, "ground_state": {"method": "r²SCAN+U", "program": "dft", "energy_above_hull_meV_per_atom": 0, "magnetic_order": "antiferromagnetic"}, "notes_on_the_results": {"notes": ["Perturbation theory here doesn't take r²SCAN+U with spin, so the crystal was relaxed again in PBEsol+U, with a U of 4.38 eV on Mo. These results are for that crystal, and the structure that is given is the one from which it began. The new cell is 1.3% smaller, and its gap on the k-mesh is 1.24 eV.", "The second strongest line, at 533 cm⁻¹, is 100% as strong as the strongest, so a small error could make them change places.", "The Born charges, as means over directions and each element's atoms, are 4.30 for Lu, 5.66 for Mo and −2.49 for O.", "The remaining notes are on the crystal's structure and ground state.", "A U works against bonds between atoms of Mo or W, and favours moments in their place: in our tests with r²SCAN, it removed the pairs of MoO₂'s measured structure, and took the real La₂Mo₂O₇ from 9 to 67 meV per atom above the hull. Here such atoms have moments and lie near enough to bond, so those moments, the structure and any gap may be false, and the crystal may seem more stable than it is."]}, "run_times": {"this_property": ["PBEsol+U single point, 3 runs (24 atoms, spin-polarised): from 13 s (40 k-points) to 38 s (160 k-points) on 16 vCPUs, summing to 64 s.", "PBEsol+U single point, 2 runs (24 atoms, 24 k-points, spin-polarised, light settings): 14 to 16 s each on 4 vCPUs (AMD EPYC).", "PBEsol+U search for the lowest filling of the orbitals, 2 runs (24 atoms, 12 k-points, spin-polarised, light settings): 10 to 63 s each on 4 vCPUs (AMD EPYC).", "PBEsol+U relaxation (24 atoms, 40 k-points, spin-polarised, 8 steps): 98 s on 16 vCPUs (Intel Xeon).", "PBEsol+U single point with band energies, 3 runs (24 atoms, 160 k-points, spin-polarised): from 23 s (bands at 30 k-points) to 67 s (bands at 146 k-points) on 16 vCPUs (AMD EPYC), summing to 2.2 min.", "PBEsol+U DFPT Γ-point phonons, permittivity and Born charges with their ground state (24 atoms, 90 k-points, 144-point k-mesh for the field's response in a reduced basis, spin-polarised): 78 min on 16 vCPUs (AMD EPYC).", "Together these used 22 vCPU-hours."]}}